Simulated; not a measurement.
{"formula": "PtAu2Sn2Ge2", "space_group": "C2/m", "property": "optical response and colour of a metal", "method": {"name": "r²SCAN", "program": "dft", "known_error": "In our tests on 21 metals, its reflectance near 633 nm missed the measured one by 4 percentage points in the median, but by 19 to 28 in copper, TiN and AuAl₂, and in an earlier test by 38 in VN."}, "notes": ["The spectrum is that of independent particles, without local fields or spin–orbit coupling. The free electrons' damping isn't calculated, but taken as 0.1 eV. The transitions between bands are smeared by 0.1 eV, and their lifetimes, which would smooth peaks and dips, are left out.", "A reflectance is a flat surface's at normal incidence, and the colour is that of its mirror reflection in daylight. They and ε are means over polarisations. The film is free-standing and has that mean ε, and the sunlight is AM1.5G. The sphere is far smaller than the wavelength, and a value for a range is a mean over photon energy.", "r²SCAN puts the filled d bands of Au too high, so any transitions from them begin too low, in a true metal by some tenths of an eV.", "The lowest plasmon is taken as the first energy at which ε₁ rises through zero with an ε₂ under 2, or under 5 if that zero is sharp. The strongest peak of energy loss can lie far higher. Over 8 eV ε₁ often grazes zero, so the plasmon can be many eV wide, and another zero could have counted. Its energy hasn't been tested against measurement."], "values": {"unscreened_plasma_energy_of_free_electrons_eV": 5.96, "least_unscreened_plasma_energy_over_polarisations_eV": 4.77, "polarisation_of_plasmon_and_onset": "in the direction in which the crystal conducts best", "lowest_plasmon_eV": 15.27, "interband_onset_eV": null, "reflectance_percent": {"450 nm": 62, "550 nm": 65, "633 nm": 69, "650 nm": 69}, "permittivity_at_633_nm": {"ε1": -14, "ε2": 25}, "interband_ε2": {"0.5 eV": 62, "0.75 eV": 50, "1 eV": 48, "1.25 eV": 42, "1.5 eV": 35, "2 eV": 23, "3 eV": 14, "5 eV": 5.8}, "plasmonic_quality_−ε1/ε2_at_633_nm": 0.56, "colour_CIELAB": {"L*": 85, "a*": 1, "b*": 4, "C*": 4}, "sunlight_absorbed_by_an_opaque_piece_percent": 30, "daylight_through_a_10_nm_film_percent": 19, "width_of_hyperbolic_range_eV": 0.0, "absorption_of_a_small_sphere_in_water_um2_per_um3": {"400 to 700 nm": 13, "700 to 1350 nm": 3.3}, "mean_interband_ε2_from_800_to_2500_nm": 46}, "structure": {"cell": {"a": 12.508, "b": 4.14, "c": 6.473, "beta": 120.15}, "sites": [["Pt", "2a", 0, 0, 0], ["Au", "4i", 0.2787, 0, 0.3301], ["Sn", "4i", 0.3662, 0, 0.0158], ["Ge", "4i", 0.0869, 0, 0.4451]], "relaxed_in": "r²SCAN", "starting_structure": "a calculated one from the Alexandria database"}, "ground_state": {"method": "r²SCAN", "program": "dft", "energy_above_hull_meV_per_atom": 58, "magnetic_order": "none"}, "notes_on_the_results": {"notes": ["The free electrons' plasma energy is 5.96 eV (7.2 along b, 5.7 at 21° from c and 4.8 at 51° from a). The plasmon is given for light polarised in the direction in which the crystal conducts best. With the transitions between bands, the lowest plasmon lies at 15.27 eV, where that polarisation's ε₁ rises through zero and ε₂, with the free electrons' part, is 0.96.", "For light polarised in the direction in which the crystal conducts best, the ε₂ of the transitions between bands is already over 1 at 0.3 eV, the lowest energy that is looked at, so no onset is given. A clear window, in which it stays under 1 just above the plasmon, is looked for only where the plasmon lies under 5 eV.", "At 633 nm, depending on the polarisation, the reflectance runs from 66 to 73%, a contrast of 7 points.", "The absorption of a small sphere of it in water has no strong, clear peak between 0.5 and 5 eV, but rises to 90 μm² per μm³ by 5 eV. The sphere's plasmon needs ε₁ near −3.5 and a small ε₂.", "From 0.77 eV to 1.17 eV, ε₁ is negative for one polarisation and positive for another. But to count as hyperbolic it has to be larger in size than ε₂ in both, and no such range is 0.05 eV wide. Within that stretch it comes nearest at 0.90 eV, where ε is −56 + 47i along b and 7.1 + 52i at 50° from c."]}, "run_times": {"this_property": ["r²SCAN single point with independent-particle optics (7 atoms, 480 k-points, 240-point k-mesh for the optics, 105 bands, k·p interpolation between the k-points): 91 s on 4 vCPUs (AMD EPYC)."]}}